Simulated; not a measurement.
{"material": "amorphous SiO₂/largely crystalline HfO₂ with an oxide layer of 50% Tb and 50% W", "family": "dipole layers between amorphous silica and largely crystalline hafnia", "design": {"dopant": "W", "codopant": "Tb", "share": 50}, "added_cations_1e14_per_cm2": {"Tb": 3.63, "W": 3.63}, "method": "Learned potentials made this structure. NEP89 quenched the two films, and PET-MAD relaxed them, and then, with every mass set to 25 u, melted the middle of the stack at 5000 K, held it at 3200 K for 4.5 ps, cooled it to 1400 K in 9 ps and then to 100 K, and relaxed it. r²SCAN in our DFT code at 500 eV (PAW, Γ point, dipole correction) then relaxed it for up to 12 steps, towards 0.12 eV/Å. Atoms tagged 0 stayed where the potentials put them, and those tagged 2 moved as one body. The undoped stacks' and crystalline oxides' values were calculated beforehand in our DFT code, with the same PAW files. A threshold shift is the vacuum step of a blank, which is the same stack with a layer of HfO₂, less this stack's. The learned potential is poor for open 4f shells, so it melted Y in place of Tb, and only the DFT relaxation tells the two apart. There Tb is trivalent, with its 4f electrons held in the core, so their levels are left out of the gap.", "check_against_measurements": "This method missed its check: for six elements, differences between mean shifts were 0.32 V off, where 0.25 was allowed and predicting no change gives 0.44. That supports a large change's direction, and not its size. The other quantities are unchecked. No measured shift was compared for Tb. No measured shift was compared for W.", "limits": "There is no silicon channel, gate metal or fixed charge, and the layer was put at the interface by hand. The potentials have no explicit long-range electrostatics. PET-MAD's energies favour large dipoles more than r²SCAN's do, so it probably exaggerates differences between layers. The slab's free faces can set its gap. The melt's height is fixed by an assumed volume for each oxide, which the added thickness mostly repeats.", "note": "This is one small glass. Its step scatters from glass to glass by 0.6 to 1.2 V, depending on the layer, so only the mean of many is a prediction. A state's shares are as our DFT code divides it among the atoms, and another division would give other shares.", "caution": "Some of these results are doubtful; see the notes after them.", "zero_of_the_shifts": "The blank only adds HfO₂ to HfO₂, which should shift nothing, yet its vacuum step lies 0.26 ± 0.05 V from that of the stack with no layer, for an unknown cause. So the zero of these shifts is unsure by about that much, and those from the blank were mostly more negative than the measured ones. This layer's mean shift is negative from the blank and positive from the stack with no layer, so the calculation doesn't show which way it moves a threshold.", "threshold_shift_of_all_cells_V": {"mean": -0.208, "standard_error": 0.063, "cells": 125, "mean_from_the_stack_with_no_layer": 0.048}, "r2SCAN": {"vacuum_step_hafnia_less_silica_eV": -2.152, "slab_gap_eV": 1.162, "highest_filled_state_shares": {"O": 0.95, "Si": 0.02, "Hf": 0.0, "Tb": 0.02, "W": 0.0}, "lowest_empty_state_shares": {"O": 0.37, "Si": 0.0, "Hf": 0.06, "Tb": 0.0, "W": 0.57}, "threshold_shift_V": 0.207, "largest_force_left_eV_per_angstrom": 1.709, "dopants": {"Tb": {"effective_coordination_number": 4.64, "oxygen_bond_angstrom": 2.265, "share_of_its_oxygens_on_Si": 0.67, "share_of_its_oxygens_on_Hf": 0.07}, "W": {"effective_coordination_number": 5.06, "oxygen_bond_angstrom": 1.881, "share_of_its_oxygens_on_Si": 0.13, "share_of_its_oxygens_on_Hf": 0.74}}, "Si_O_Si_bridges": 42, "oxygens_on_one_Si": 12, "O_O_bonds": 0}, "structure_from_the_learned_potentials": {"cell_angstrom": [10.5, 10.5, 30.0], "elements": "O O O O O Si Si O Si Si Si Si O O O O O O Si O O O Si O Si Si O Si Si O O O O O O Si O O O O Si O O O O Si Si Si O O O Si Si Si O O O O O O O Si O O O Si O O Si Si O O Hf Hf O Hf Hf O Hf O O O O O Hf O O O O Hf O O Hf Hf Hf Hf Hf O Hf O O Hf Hf O O O O O O O O Hf O O Hf O Hf O O O O O Hf O O Hf O O O O O Hf O O O O Hf O Hf O O O Hf O Tb O O W Tb W O O Tb O O O O O O Tb W O O O O O O O W O", "tags": "11100010101011010011110001001100010111001110101101010011110111000111000021212112221112111112212111112221211122222222222121111112212221112112122211111111111111111111111111", "positions_angstrom": [[7.351, 0.701, 9.654], [0.775, 8.007, 9.097], [9.381, 9.692, 10.481], [3.056, 2.138, 5.308], [9.836, 2.84, 7.601], [6.588, 8.017, 8.557], [7.362, 6.232, 13.742], [6.633, 6.939, 7.353], [2.403, 8.228, 9.152], [5.746, 5.693, 6.865], [5.668, 4.756, 12.19], [9.728, 3.36, 6.046], [0.915, 0.366, 11.819], [2.721, 3.87, 14.175], [7.892, 8.933, 8.403], [2.172, 2.61, 11.753], [4.562, 0.267, 6.475], [6.863, 2.815, 7.541], [7.59, 6.372, 10.792], [9.967, 2.522, 12.218], [4.756, 3.463, 15.862], [6.582, 7.413, 10.051], [1.737, 2.535, 6.142], [1.404, 1.349, 7.218], [3.181, 6.99, 6.721], [0.093, 6.612, 9.701], [0.522, 5.616, 8.55], [4.098, 9.515, 7.342], [10.087, 9.86, 11.944], [0.333, 1.178, 19.64], [2.936, 9.624, 8.493], [5.341, 8.984, 8.231], [10.031, 4.957, 6.171], [5.152, 0.34, 11.028], [1.696, 6.51, 6.32], [0.69, 1.988, 11.374], [2.622, 8.377, 10.784], [2.649, 7.232, 13.061], [3.284, 7.019, 8.355], [5.412, 4.876, 8.227], [3.258, 2.921, 12.977], [0.527, 1.843, 9.728], [6.72, 4.992, 10.923], [1.871, 3.975, 6.91], [4.579, 3.584, 12.239], [6.883, 3.196, 5.946], [1.633, 7.538, 11.897], [3.127, 3.575, 15.793], [3.531, 8.483, 6.219], [3.394, 1.704, 19.006], [0.426, 2.668, 5.186], [4.336, 7.26, 13.402], [5.512, 3.273, 8.341], [0.095, 1.511, 8.173], [9.003, 6.423, 9.966], [6.202, 7.289, 14.084], [0.943, 6.325, 11.067], [8.539, 6.236, 14.838], [6.562, 4.777, 5.816], [6.992, 2.099, 11.858], [0.39, 8.49, 12.352], [8.505, 10.195, 9.196], [9.449, 0.382, 8.075], [4.343, 6.039, 6.141], [8.344, 2.953, 5.338], [6.254, 1.44, 10.619], [5.536, 2.655, 9.795], [4.818, 6.142, 12.31], [0.892, 5.282, 7.011], [4.426, 1.811, 6.099], [4.299, 2.592, 7.522], [5.72, 2.302, 5.251], [7.44, 1.725, 24.384], [0.583, 2.929, 20.706], [2.187, 0.582, 24.804], [0.581, 7.85, 20.746], [3.939, 1.732, 24.384], [7.718, 2.826, 15.776], [9.39, 5.441, 19.072], [2.184, 5.835, 24.812], [0.436, 2.985, 22.805], [9.187, 8.275, 24.753], [5.646, 4.187, 21.15], [9.415, 6.773, 20.732], [5.947, 0.145, 19.467], [5.691, 0.582, 24.807], [2.186, 4.101, 21.244], [0.668, 9.23, 19.343], [2.231, 9.519, 21.148], [7.238, 2.941, 20.67], [9.172, 9.324, 21.065], [0.434, 5.511, 22.997], [3.934, 6.985, 24.381], [1.191, 8.541, 17.39], [9.187, 9.643, 23.275], [3.862, 2.962, 20.666], [7.463, 7.814, 20.676], [5.214, 6.52, 17.474], [5.681, 5.364, 19.02], [0.666, 4.283, 19.201], [9.184, 5.833, 24.814], [0.436, 1.728, 24.384], [5.688, 9.646, 23.279], [8.037, 8.792, 15.357], [5.686, 5.838, 24.811], [3.985, 9.772, 19.374], [3.688, 1.44, 13.514], [5.791, 9.336, 21.179], [7.439, 0.26, 22.986], [5.686, 3.024, 24.759], [9.187, 3.02, 24.767], [2.186, 9.649, 23.275], [2.183, 8.276, 24.747], [0.436, 8.237, 22.794], [7.437, 6.982, 24.384], [0.436, 0.264, 22.989], [9.186, 4.392, 23.292], [7.446, 2.983, 22.805], [5.683, 8.278, 24.753], [5.214, 9.147, 16.398], [3.937, 8.237, 22.795], [9.613, 8.954, 17.463], [9.29, 10.251, 19.126], [2.232, 1.623, 21.065], [7.489, 5.881, 19.753], [2.196, 5.473, 18.559], [9.157, 3.82, 20.985], [7.441, 8.232, 22.797], [3.936, 5.51, 22.998], [4.061, 6.771, 14.986], [3.94, 0.263, 22.991], [5.686, 4.398, 23.289], [2.188, 3.023, 24.759], [5.526, 1.645, 20.737], [7.873, 1.205, 19.836], [2.346, 6.887, 20.575], [0.435, 6.984, 24.381], [2.707, 2.062, 16.138], [3.907, 8.193, 20.712], [9.185, 0.577, 24.805], [5.425, 6.979, 20.307], [7.438, 5.509, 22.997], [2.184, 4.396, 23.288], [3.938, 2.985, 22.802], [8.176, 2.045, 13.51], [6.77, 4.729, 13.448], [2.654, 8.767, 16.009], [7.753, 2.373, 17.455], [4.744, 1.294, 15.722], [2.254, 0.365, 19.519], [2.915, 7.432, 18.045], [4.599, 8.863, 13.109], [6.851, 9.417, 13.576], [1.863, 0.013, 17.787], [7.958, 6.85, 12.31], [7.404, 9.161, 19.149], [6.512, 0.769, 14.386], [8.523, 6.47, 17.486], [2.455, 4.748, 16.769], [3.425, 10.371, 12.042], [4.147, 7.769, 16.495], [6.192, 1.185, 17.667], [8.879, 3.67, 18.119], [8.925, 1.021, 17.473], [0.494, 6.754, 18.59], [8.928, 10.321, 12.969], [0.292, 7.533, 15.763], [6.549, 3.493, 18.774], [9.042, 7.578, 16.147], [3.841, 4.528, 19.28]]}, "structure_after_r2SCAN": {"cell_angstrom": [10.5, 10.5, 30.0], "elements": "O O O O O Si Si O Si Si Si Si O O O O O O Si O O O Si O Si Si O Si Si O O O O O O Si O O O O Si O O O O Si Si Si O O O Si Si Si O O O O O O O Si O O O Si O O Si Si O O Hf Hf O Hf Hf O Hf O O O O O Hf O O O O Hf O O Hf Hf Hf Hf Hf O Hf O O Hf Hf O O O O O O O O Hf O O Hf O Hf O O O O O Hf O O Hf O O O O O Hf O O O O Hf O Hf O O O Hf O Tb O O W Tb W O O Tb O O O O O O Tb W O O O O O O O W O", "tags": "11100010101011010011110001001100010111001110101101010011110111000111000021212112221112111112212111112221211122222222222121111112212221112112122211111111111111111111111111", "positions_angstrom": [[7.463, 0.72, 9.718], [0.779, 8.033, 9.022], [9.474, 9.625, 10.434], [3.056, 2.138, 5.308], [9.836, 2.84, 7.601], [6.588, 8.017, 8.557], [7.643, 6.245, 13.77], [6.633, 6.939, 7.353], [2.4, 8.225, 9.131], [5.746, 5.693, 6.865], [5.918, 4.688, 12.165], [9.728, 3.36, 6.046], [1.026, 0.326, 11.729], [2.961, 3.879, 14.01], [7.892, 8.933, 8.403], [2.427, 2.476, 11.65], [4.562, 0.267, 6.475], [6.863, 2.815, 7.541], [7.611, 6.463, 10.773], [10.243, 2.559, 12.212], [5.1, 3.383, 15.587], [6.526, 7.429, 10.05], [1.737, 2.535, 6.142], [1.404, 1.349, 7.218], [3.181, 6.99, 6.721], [0.05, 6.669, 9.62], [0.522, 5.616, 8.55], [4.098, 9.515, 7.342], [10.166, 9.882, 11.886], [1.251, 1.137, 19.173], [2.936, 9.624, 8.493], [5.341, 8.984, 8.231], [10.031, 4.957, 6.171], [5.5, 0.385, 11.325], [1.696, 6.51, 6.32], [0.887, 1.956, 11.316], [2.597, 8.335, 10.764], [2.602, 6.958, 12.903], [3.284, 7.019, 8.355], [5.412, 4.876, 8.227], [3.488, 2.846, 12.891], [0.6, 1.843, 9.695], [6.921, 4.994, 10.885], [1.871, 3.975, 6.91], [4.81, 3.537, 12.202], [6.883, 3.196, 5.946], [1.566, 7.514, 11.836], [3.484, 3.636, 15.592], [3.531, 8.483, 6.219], [4.355, 1.618, 18.53], [0.426, 2.668, 5.186], [4.18, 7.064, 13.138], [5.512, 3.273, 8.341], [0.095, 1.511, 8.173], [8.963, 6.564, 9.877], [6.685, 7.272, 14.526], [0.817, 6.353, 11.016], [9.067, 6.188, 14.563], [6.562, 4.777, 5.816], [7.211, 2.447, 11.721], [0.424, 8.515, 12.401], [8.543, 10.17, 9.201], [9.449, 0.382, 8.075], [4.343, 6.039, 6.141], [8.344, 2.953, 5.338], [6.425, 1.537, 10.672], [5.514, 2.563, 9.762], [5.056, 6.09, 12.191], [0.892, 5.282, 7.011], [4.426, 1.811, 6.099], [4.299, 2.592, 7.522], [5.72, 2.302, 5.251], [8.35, 1.63, 23.947], [1.478, 2.87, 20.276], [3.097, 0.486, 24.366], [1.399, 7.87, 20.278], [4.849, 1.636, 23.947], [8.404, 2.974, 15.614], [10.21, 5.368, 18.718], [3.094, 5.74, 24.374], [1.347, 2.889, 22.368], [10.097, 8.179, 24.316], [6.531, 4.134, 20.731], [10.22, 6.762, 20.282], [6.844, 0.09, 19.177], [6.602, 0.486, 24.37], [3.086, 4.036, 20.77], [1.614, 9.251, 18.868], [3.103, 9.457, 20.702], [8.22, 3.037, 20.164], [10.162, 9.294, 20.637], [1.345, 5.415, 22.56], [4.845, 6.89, 23.944], [2.053, 8.429, 16.938], [10.098, 9.547, 22.838], [4.828, 2.894, 20.204], [8.304, 7.704, 20.257], [6.082, 6.466, 17.04], [6.53, 5.289, 18.568], [1.465, 4.257, 18.809], [10.095, 5.738, 24.377], [1.346, 1.632, 23.947], [6.598, 9.551, 22.841], [8.776, 8.797, 15.112], [6.597, 5.742, 24.374], [4.898, 9.714, 19.013], [3.842, 1.374, 13.513], [6.684, 9.22, 20.773], [8.35, 0.164, 22.549], [6.596, 2.928, 24.321], [10.098, 2.924, 24.33], [3.096, 9.553, 22.838], [3.094, 8.181, 24.31], [1.346, 8.141, 22.357], [8.348, 6.887, 23.946], [1.346, 0.168, 22.552], [10.097, 4.297, 22.855], [8.356, 2.887, 22.368], [6.593, 8.182, 24.316], [5.884, 9.198, 15.966], [4.848, 8.142, 22.358], [10.463, 8.883, 17.105], [10.176, 10.218, 18.678], [3.166, 1.555, 20.594], [8.323, 5.582, 19.487], [3.014, 5.502, 18.362], [10.119, 3.821, 20.699], [8.352, 8.136, 22.36], [4.846, 5.414, 22.561], [4.42, 6.484, 14.661], [4.85, 0.168, 22.554], [6.597, 4.302, 22.852], [3.099, 2.927, 24.322], [6.451, 1.611, 20.383], [8.728, 1.164, 19.442], [3.206, 6.854, 20.171], [1.345, 6.889, 23.944], [2.922, 2.23, 16.082], [4.786, 8.114, 20.267], [10.096, 0.481, 24.368], [6.33, 6.936, 19.822], [8.349, 5.414, 22.56], [3.094, 4.3, 22.85], [4.849, 2.89, 22.365], [8.392, 2.114, 13.417], [7.007, 4.769, 13.435], [3.462, 8.611, 15.526], [8.435, 2.242, 17.184], [4.897, 1.237, 15.776], [3.152, 0.298, 19.094], [3.858, 7.429, 17.606], [4.701, 8.613, 12.992], [7.03, 9.429, 13.725], [2.932, -0.112, 17.323], [7.923, 6.991, 12.298], [8.309, 9.092, 18.791], [6.717, 0.874, 14.331], [9.32, 6.407, 17.204], [3.033, 4.909, 16.529], [3.632, 10.308, 12.027], [5.034, 7.628, 15.981], [6.968, 1.049, 17.328], [9.507, 3.435, 18.218], [9.698, 0.971, 17.047], [1.349, 6.774, 18.277], [8.998, 10.408, 12.857], [0.987, 7.449, 15.349], [7.149, 3.352, 18.342], [9.754, 7.513, 15.783], [4.717, 4.512, 18.866]]}, "notes_on_the_results": {"known_limit": "Where our DFT code holds a lanthanide's 4f shell in the core, it uses pslibrary's PAW files with an added f projector. That projector was set by agreement with VASP, so a repeat in VASP isn't wholly independent. "}, "run_times": ["melt and quench of 2 cells with the learned potential PET-MAD, 64 runs (170 atoms): 2,822 to 5,839 s each on 4 vCPUs (AMD EPYC, Intel Xeon).", "r²SCAN relaxation in our DFT code, 128 runs (170 atoms): 163 to 1,241 s each on 16 vCPUs (AMD EPYC, Intel Xeon).", "HSE06 single point in our DFT code, 3 runs (170 atoms): 606 to 1,069 s each on 16 vCPUs (AMD EPYC, Intel Xeon)."]}